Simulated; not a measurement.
{"formula": "Ba2Yb(BO3)2Cl", "space_group": "P2_1/m", "property": "surface energy and band edges", "of": {"face": "(1 0 -1)", "termination": "Ba (out of BaO), with O at 0.17 Å, O (out of BaO) at 1.38 Å and B at 1.47 Å beneath it as cut"}, "method": {"name": "r²SCAN on a slab", "program": "dft", "known_error": "Magnets with a gap are untested, and on ten faces of other crystals ionisation energies were on average 0.8 eV too low in r²SCAN and 0.4 eV off in HSE06, and up to 1.7 and 1.1 too low."}, "notes": ["The slab was started in the crystal's magnetic order, and no other was tried at the face.", "Its f electrons can settle in other orbitals than the crystal's, which isn't checked directly. In our tests that moved a metal's surface energy by about 0.1 J/m², and made an oxide's far too high.", "The band edges are the crystal's own, and leave out the face's states in the gap.", "The moments are sizes, for each element's outermost atoms, however deep those lie. Each is within a sphere whose radius is about 0.4 of its atom's shortest bond, so a change in that bond at the face changes the value by that alone.", "The cut isn't flat, but goes round some atoms.", "The cut breaks 12.3 Ba–O (2.75 to 3.30 Å), 9.2 Ba–Cl (3.24 to 3.52 Å) and 3.1 Yb–O (2.26 Å) bonds per nm², for the two new faces together.", "The slab's atoms weren't shaken in DFT, so any distortion that orders the orbitals at the face may have been missed. In our tests with a U on six faces whose ions have a choice of orbitals, shaking lowered two surface energies, by 12 and 23%.", "The slab is bare and stoichiometric. A learned potential (PET-OMat) chose its cut and starting positions, from which r²SCAN relaxed it, with its middle held. A reconstruction may have been missed.", "The remaining notes are on the crystal's structure and ground state.", "r²SCAN binds trivalent Yb too weakly, by about 0.6 eV for each Yb atom beyond its usual error, and divalent YbCl₂ by 0.4, in our tests against measurement. It also puts Yb's filled 4f levels too high, which narrows the gap of a compound of divalent Yb or closes it.", "Beside the open 4f shell of trivalent Ce, Eu or Yb, the gap in r²SCAN usually opens at the 4f levels, and was 4 to 8 times too narrow in our tests on five oxides.", "With spin–orbit coupling a gap in r²SCAN is usually too narrow, so it needn't be nearer the real one than the gap without.", "r²SCAN can choose the wrong magnetic order, or give one to a crystal that really has none."], "caution": "Some of these results are doubtful; see the notes after them.", "values": {"surface_energy_J_per_m2": 0.7, "ionisation_energy_eV": 4.01, "electron_affinity_eV": 3.07, "gap_at_face_eV": 0.49, "empty_surface_states_below_conduction_bottom_eV": 0.44, "tensile_surface_stress_averaged_over_directions_N_per_m": 0.5, "outer_atoms_move_out_from_slab_middle_A": {"Ba": -0.08}, "moment_within_spheres_of_topmost_atoms_μB": {"Yb": 0.9}, "their_moment_within_spheres_in_the_crystal_μB": {"Yb": 0.93}}, "structure": {"cell": {"a": 6.399, "b": 5.275, "c": 11.246, "beta": 96.25}, "sites": [["Ba", "2e", 0.0915, 0.25, 0.2042], ["Ba", "2e", 0.3441, 0.25, 0.5767], ["Yb", "2e", 0.3477, 0.25, 0.9145], ["B", "2e", 0.6231, 0.25, 0.2715], ["B", "2e", 0.7885, 0.25, 0.9287], ["O", "2e", 0.4769, 0.25, 0.3522], ["O", "2e", 0.9938, 0.25, 0.91], ["O", "4f", 0.2917, 0.5263, 0.7657], ["O", "4f", 0.3276, 0.5297, 0.0653], ["Cl", "2e", 0.8517, 0.25, 0.5873]], "relaxed_in": "r²SCAN", "starting_structure": "a measured one from the Crystallography Open Database", "slab": {"atoms": 72, "thickness_A": 17.4, "surface_cell": {"a": 5.27, "b": 12.32, "gamma": 90.0}}}, "ground_state": {"method": "r²SCAN", "program": "dft", "energy_above_hull_meV_per_atom": 0, "magnetic_order": "ferromagnetic", "kind_of_order_is_decided_in_this_method": false}, "notes_on_the_results": {"notes": ["A calculation of the band edges in HSE06 failed.", "The surface stress isn't converged with thickness: a thinner slab gives 0.3 N/m.", "The values leave out spin–orbit coupling, which takes the crystal's gap from 0.93 to 0.78 eV, and can move both band edges.", "The remaining notes are on the crystal's structure and ground state.", "The magnetic order is undecided, since the lowest states are too close to rank with confidence.", "The gap depends on the order: in r²SCAN and on the same k-points, another state, with opposed spins and no net moment, has a gap that is 0.15 eV wider."]}, "run_times": {"this_property": ["The learned potential PET-OMat, first guess at the structure, which DFT may not use (24 atoms): 19 s on 4 vCPUs (AMD EPYC).", "The learned potential PET-OMat, screening and relaxations of candidate slabs, 3 runs (at most 96 atoms): from 4.2 min (1 face) to 18 min (13 faces) on 16 vCPUs (AMD EPYC), summing to 27 min.", "r²SCAN relaxation in a fixed cell, 8 runs (spin-polarised, cell with vacuum): from 36 s (24 atoms, 20 k-points, 6 steps) to 2.6 min (72 atoms, 10 k-points, 8 steps) on 16 vCPUs (AMD EPYC), summing to 14 min.", "r²SCAN single point, 14 runs (spin-polarised): from 14 s (24 atoms, 12 k-points, cell with vacuum) to 2.9 min (72 atoms, 18 k-points, cell with vacuum) on 16 vCPUs (AMD EPYC), summing to 15 min.", "r²SCAN single point with band energies, 5 runs (spin-polarised): from 21 s (24 atoms, 64 k-points, bands at 1 k-point) to 4.9 min (72 atoms, 18 k-points, bands at 18 k-points, cell with vacuum) on 16 vCPUs (AMD EPYC), summing to 12 min.", "r²SCAN single point with band energies (24 atoms, 24 k-points, bands at 1 k-point, spin-polarised): 30 s on 4 vCPUs (AMD EPYC).", "HSE06 single point with band energies (24 atoms, 24 k-points, bands at 3 k-points, spin-polarised): 12 min on 16 vCPUs (AMD EPYC).", "HSE06 single point (24 atoms, 12 k-points, spin-polarised, cell with vacuum): 31 min on 16 vCPUs (AMD EPYC).", "HSE06 single point, unfinished, 2 runs (48 atoms, 8 k-points, spin-polarised, cell with vacuum): 5.0 to 6.7 h each on 16 vCPUs (AMD EPYC).", "HSE06 single point, with its SCF unconverged (48 atoms, 8 k-points, spin-polarised, cell with vacuum): 17 min on 16 vCPUs (AMD EPYC).", "Together these used 221 vCPU-hours.", "These runs were for 4 cuts of its faces together."]}}